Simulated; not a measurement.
{"formula": "Ba5Sb2OSe", "space_group": "P4/mmm", "property": "surface energy and band edges", "of": {"face": "(0 0 1)", "terminations": ["BaSe, with Ba at 3.13 Å beneath it as cut", "Ba, with Sb at 0.51 Å beneath it as cut"]}, "method": {"name": "r²SCAN+rVV10 on a slab, with HSE06 for the band edges that are marked so", "program": "dft", "known_error": "In our tests on ten faces, ionisation energies were on average 0.4 eV off in HSE06 and 0.8 in r²SCAN, and up to 1.1 and 1.7 too low (MgO), and seven faces' affinities 0.3 and 0.4 eV off on average, and up to 0.9 and 1.2; the surface energy is untested."}, "notes": ["The cut breaks 3.8 Ba–Sb (3.64 Å) and 3.8 Ba–Se (3.13 Å) bonds per nm², for the two new faces together.", "The slab's two sides differ, so its energy and stress are their means, and any pair of numbers is in the order of the terminations.", "The slab is bare and stoichiometric. A learned potential (PET-OMat) chose its cut and starting positions, from which r²SCAN+rVV10 relaxed it, with its middle held. A reconstruction may have been missed.", "The remaining notes are on the crystal's structure and ground state.", "Without spin–orbit coupling, a narrow gap in r²SCAN+rVV10 of a compound of Sb, Te, Hg or Tl can be too wide as well as too narrow.", "With spin–orbit coupling a gap in r²SCAN+rVV10 is usually too narrow, so it needn't be nearer the real one than the gap without."], "caution": "Some of these results are doubtful; see the notes after them.", "values": {"mean_surface_energy_J_per_m2": 0.44, "ionisation_energy_eV": [3.41, 3.16], "electron_affinity_eV": [2.56, 2.3], "ionisation_energy_hse06_eV": [3.54, 3.23], "electron_affinity_hse06_eV": [2.4, 2.1], "mean_tensile_surface_stress_averaged_over_directions_N_per_m": 0.9, "outer_atoms_move_out_from_slab_middle_A": [{"Ba": -0.14, "Se": 0.03}, {"Ba": 0.05}]}, "structure": {"cell": {"a": 5.152, "c": 12.444}, "sites": [["Ba", "1a", 0, 0, 0], ["Ba", "2e", 0, 0.5, 0.5], ["Ba", "2h", 0.5, 0.5, 0.2518], ["Sb", "2g", 0, 0, 0.2925], ["O", "1d", 0.5, 0.5, 0.5], ["Se", "1c", 0.5, 0.5, 0]], "relaxed_in": "r²SCAN+rVV10", "starting_structure": "a calculated one from the Alexandria database", "slab": {"atoms": 18, "thickness_A": 24.9, "surface_cell": {"a": 5.15, "b": 5.15, "gamma": 90.0}}}, "ground_state": {"method": "r²SCAN+rVV10", "program": "dft", "energy_above_hull_meV_per_atom": 51, "magnetic_order": "none"}, "notes_on_the_results": {"notes": ["The surface stress isn't converged with thickness: a thinner slab gives 0.6 N/m.", "The values leave out spin–orbit coupling, which takes the crystal's gap from 0.86 to 0.68 eV, and can move both band edges."]}, "run_times": {"this_property": ["The learned potential PET-OMat, first guess at the structure, which DFT may not use (9 atoms): 8 s on 4 vCPUs (AMD EPYC).", "The learned potential PET-OMat, screening and relaxations of candidate slabs, 4 runs (at most 128 atoms): from 33 s (1 face) to 3.7 min (12 faces) on 16 vCPUs (AMD EPYC), summing to 6.1 min.", "r²SCAN+rVV10 single point, 8 runs: from 10 s (9 atoms, 108 k-points) to 53 s (18 atoms, 36 k-points, cell with vacuum) on 4 vCPUs (Intel Xeon), summing to 3.1 min.", "r²SCAN+rVV10 single point, 17 runs: from 11 s (9 atoms, 715 k-points) to 8.9 min (90 atoms, 33 k-points, cell with vacuum) on 16 vCPUs, summing to 43 min.", "r²SCAN+rVV10 relaxation in a fixed cell (9 atoms, 25 k-points, cell with vacuum, 4 steps): 20 s on 4 vCPUs (Intel Xeon).", "r²SCAN+rVV10 relaxation in a fixed cell, 8 runs (cell with vacuum): from 13 s (18 atoms, 25 k-points, 6 steps) to 9.2 min (90 atoms, 14 k-points, 7 steps) on 16 vCPUs, summing to 26 min.", "r²SCAN+rVV10 single point with band energies, 4 runs (cell with vacuum): from 46 s (18 atoms, 36 k-points, bands at 17 k-points) to 18 min (90 atoms, 33 k-points, bands at 13 k-points) on 16 vCPUs (Intel Xeon), summing to 39 min.", "r²SCAN+rVV10 single point with band energies (9 atoms, 64 k-points, bands at 1 k-point): 9 s on 4 vCPUs (Intel Xeon).", "HSE06 single point with band energies (9 atoms, 64 k-points, bands at 1 k-point): 26 s on 16 vCPUs (AMD EPYC).", "HSE06 single point (9 atoms, 16 k-points, cell with vacuum): 17 s on 16 vCPUs (Intel Xeon).", "Together these used 31 vCPU-hours.", "These runs were for 6 cuts of its faces together."]}}